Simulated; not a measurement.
{"material": "amorphous Al₀.₈Ca₀.₂O₁.₄ on 4H-SiC", "family": "amorphous insulators on GaN and silicon carbide", "design": {"channel": "4H-SiC", "host": "Al", "guest": "Ca", "share": 0.2, "nitrogen": 0}, "what": "one cell of amorphous Al₀.₈Ca₀.₂O₁.₄", "formula": "Al40Ca10O70", "method": "Quenched from the melt with the learned potential PET-MAD, which also gave the vibrations, and relaxed with its cell in r²SCAN (our DFT code). The gap with vibrations is from one snapshot, so its difference from the gap at rest is noisy. A gap is at Γ. It passes over one filled level for every 20 anions, and up to as many empty ones that are spread over fewer than ten atoms. Our DFT code is version 0.2.0, and VASP is version 6.6.1, in our patched build r10. PET-MAD gives forces in two ways, as the gradient of its energy and by a quicker direct prediction, which needn't agree with it. This cell was quenched with the gradient, and the glasses in the method's own check against measurements with the direct forces. The optical permittivity is from r²SCAN in VASP.", "check_against_measurements": {"summary": "Barriers for holes were compared with 18 photoemission values from three groups, mostly of simple oxides on GaN. A change of insulator within one group's values was 0.63 eV off, against 1.03 eV for predicting no change, but among the metal oxides alone it was hardly better than predicting no change. Barriers for electrons failed the same check (1.6 eV off, no better than no change), and oxynitrides, the interface's own dipole and the other properties are unchecked.", "properties": {"barrier for holes": {"bar": "missed, with an error in a change of 0.63 eV, where 0.5 was allowed and predicting no change gives 1.03", "least_change_taken_as_resolved": "0.65 eV"}}, "failed": {"barrier for electrons": "an error in a change of 1.63 eV, against a bar of 0.50 and 1.60 for predicting no change"}}, "known_limit": "Against 12 measured cases on GaN and SiC, ten of this method's conduction edges were within about 0.8 eV, as often high as low. MgO's was about 3 eV too low, and that of an oxide of Al and Ti 1.5 eV too high. So a change in the barrier for electrons between insulators was no better than predicting none.", "caveats": ["By our own rule, a cell is partly crystallised if its cations' strongest Bragg peak is over half a perfect crystal's. Glassy ones have 0.15 to 0.4 of it, and some lie between.", "The hybrid's gaps of these glasses can miss those of real films by about 2 eV either way. Silica's is 9.9 eV against a measured 8.9 (Afanas'ev and Stesmans, 2000), and MgO's barriers on GaN are 2.3 eV for holes and 0.1 for electrons, against a measured 1.2 and 2.8 (Supardan and colleagues, 2019)."], "quench_ps": 13.8, "partly_crystallised": false, "density_g_cm3": 2.794, "optical_permittivity_zz": 2.641, "gap_ev": {"r2scan": 4.184, "hse06": 5.241, "dielectric_dependent_pbe0": 7.237, "dielectric_dependent_pbe0_with_vibrations": 6.923}, "cations": {"Al": {"anions_around": 4.1, "median_bond_angstrom": 1.767}, "Ca": {"anions_around": 5.9, "median_bond_angstrom": 2.445}}, "largest_force_left_ev_angstrom": 0.024, "structure_from_learned_potential": {"lattice_angstrom": [[11.572, 0.0, 0.0], [0.0, 11.572, 0.0], [0.0, 0.0, 11.572]], "sites_fractional": [["O", 0.4835, 0.1591, 0.7863], ["Al", 0.4973, 0.8113, 0.2277], ["O", 0.6929, 0.4156, 0.9419], ["O", 0.0259, 0.9938, 0.1948], ["Al", 0.5294, 0.5258, 0.4491], ["O", 0.9806, 0.7916, 0.9097], ["Al", 0.5881, 0.3242, 0.879], ["Ca", 0.3242, 0.5295, 0.2723], ["O", 0.6506, 0.4323, 0.4858], ["Al", 0.1173, 0.0182, 0.0774], ["O", 0.2523, 0.0838, 0.1166], ["O", 0.301, 0.092, 0.6786], ["O", 0.6516, 0.1952, 0.9348], ["Ca", 0.0405, 0.7931, 0.1993], ["O", 0.785, 0.5014, 0.6817], ["O", 0.0927, 0.1774, 0.7452], ["O", 0.5984, 0.9603, 0.9226], ["O", 0.8812, 0.0305, 0.3657], ["Al", 0.3371, 0.9962, 0.2079], ["Al", 0.7271, 0.0971, 0.5699], ["O", 0.3569, 0.9818, 0.8945], ["O", 0.1643, 0.679, 0.3045], ["O", 0.7896, 0.7896, 0.3647], ["O", 0.6892, 0.0526, 0.7163], ["O", 0.249, 0.4924, 0.8118], ["Al", 0.6848, 0.2726, 0.411], ["Al", 0.2652, 0.7842, 0.3565], ["Ca", 0.7816, 0.6083, 0.4497], ["Al", 0.3518, 0.3293, 0.4947], ["Al", 0.105, 0.4008, 0.079], ["O", 0.5887, 0.2762, 0.2933], ["Al", 0.5322, 0.0124, 0.4009], ["O", 0.9048, 0.9592, 0.7518], ["Al", 0.7519, 0.9052, 0.6957], ["Al", 0.6103, 0.581, 0.1884], ["O", 0.4618, 0.7655, 0.9161], ["O", 0.9993, 0.5627, 0.8797], ["Al", 0.923, 0.6619, 0.9627], ["O", 0.4296, 0.9025, 0.1229], ["Al", 0.1831, 0.302, 0.3195], ["O", 0.1535, 0.8735, 0.0531], ["O", 0.5232, 0.5293, 0.2978], ["O", 0.3866, 0.4845, 0.4926], ["Al", 0.8912, 0.5319, 0.197], ["O", 0.5837, 0.661, 0.5001], ["Al", 0.1467, 0.5613, 0.9013], ["O", 0.6025, 0.3352, 0.722], ["Al", 0.0439, 0.0283, 0.7246], ["O", 0.6015, 0.6148, 0.8036], ["Al", 0.3403, 0.1087, 0.8226], ["Al", 0.325, 0.363, 0.8269], ["O", 0.9349, 0.5706, 0.3359], ["O", 0.4264, 0.08, 0.3052], ["O", 0.4547, 0.3984, 0.8959], ["O", 0.9357, 0.6484, 0.1099], ["Al", 0.1386, 0.8286, 0.9126], ["Al", 0.0894, 0.7516, 0.5284], ["O", 0.2388, 0.7833, 0.5059], ["O", 0.0675, 0.772, 0.6723], ["O", 0.4781, 0.9149, 0.5034], ["O", 0.6247, 0.7338, 0.1896], ["O", 0.6431, 0.1077, 0.4445], ["Al", 0.6044, 0.0846, 0.8421], ["Ca", 0.375, 0.594, 0.9572], ["O", 0.2117, 0.2567, 0.4977], ["O", 0.0059, 0.8391, 0.438], ["O", 0.6145, 0.8258, 0.69], ["Ca", 0.6941, 0.3068, 0.1368], ["Ca", 0.0861, 0.0334, 0.3841], ["O", 0.201, 0.307, 0.1498], ["Al", 0.0809, 0.5673, 0.3754], ["Al", 0.4635, 0.9075, 0.9688], ["Al", 0.0378, 0.2166, 0.8835], ["O", 0.8903, 0.2252, 0.854], ["O", 0.0933, 0.5996, 0.5208], ["O", 0.1337, 0.9356, 0.8047], ["O", 0.7834, 0.6256, 0.9117], ["Ca", 0.8334, 0.0856, 0.9641], ["O", 0.1571, 0.4483, 0.3328], ["O", 0.2416, 0.922, 0.2988], ["Al", 0.8823, 0.0359, 0.2165], ["Al", 0.4512, 0.2301, 0.266], ["O", 0.7427, 0.5111, 0.1834], ["Al", 0.7165, 0.8452, 0.2455], ["Al", 0.4805, 0.2552, 0.6665], ["O", 0.5443, 0.57, 0.0531], ["O", 0.7545, 0.2495, 0.5619], ["O", 0.3933, 0.7306, 0.2967], ["Ca", 0.2767, 0.8966, 0.6638], ["O", 0.7875, 0.9516, 0.5548], ["O", 0.3462, 0.3275, 0.6805], ["O", 0.2102, 0.6999, 0.8852], ["O", 0.5885, 0.9136, 0.2979], ["O", 0.0985, 0.0391, 0.5803], ["O", 0.3406, 0.3121, 0.3342], ["O", 0.0559, 0.2199, 0.3132], ["O", 0.2866, 0.2299, 0.9077], ["Al", 0.5205, 0.7441, 0.7816], ["Al", 0.7499, 0.6294, 0.7571], ["Al", 0.9591, 0.814, 0.7609], ["Al", 0.5232, 0.786, 0.5641], ["O", 0.8582, 0.1725, 0.1516], ["O", 0.071, 0.3509, 0.9409], ["O", 0.4795, 0.2491, 0.5191], ["O", 0.0431, 0.0962, 0.9743], ["O", 0.8213, 0.7574, 0.7147], ["O", 0.9679, 0.4012, 0.1585], ["O", 0.809, 0.3117, 0.3296], ["Al", 0.2984, 0.2229, 0.0656], ["Al", 0.9292, 0.2736, 0.2503], ["O", 0.7985, 0.9283, 0.1525], ["O", 0.1911, 0.5243, 0.0464], ["Al", 0.7057, 0.3835, 0.6215], ["Al", 0.6462, 0.558, 0.9446], ["Al", 0.1838, 0.1649, 0.6169], ["Al", 0.8668, 0.899, 0.436], ["Ca", 0.8787, 0.4099, 0.8598], ["Ca", 0.2716, 0.589, 0.6264], ["O", 0.4163, 0.734, 0.6693], ["O", 0.4361, 0.2399, 0.1171]]}, "structure_after_r2scan": {"lattice_angstrom": [[11.572, -0.11, 0.156], [-0.11, 11.56, 0.254], [0.156, 0.254, 11.558]], "sites_fractional": [["O", 0.4811, 0.1542, 0.7795], ["Al", 0.5001, 0.8129, 0.2279], ["O", 0.6901, 0.4108, 0.9444], ["O", 0.0319, 0.9899, 0.1989], ["Al", 0.5339, 0.534, 0.4514], ["O", 0.9776, 0.7874, 0.9085], ["Al", 0.585, 0.3228, 0.8812], ["Ca", 0.3311, 0.5353, 0.2817], ["O", 0.655, 0.4417, 0.4844], ["Al", 0.1201, 0.0111, 0.0751], ["O", 0.2541, 0.0795, 0.1109], ["O", 0.2961, 0.0904, 0.6774], ["O", 0.646, 0.1903, 0.9296], ["Ca", 0.0345, 0.7881, 0.2048], ["O", 0.7858, 0.5053, 0.677], ["O", 0.0903, 0.1791, 0.7455], ["O", 0.5964, 0.957, 0.921], ["O", 0.8836, 0.0324, 0.3629], ["Al", 0.3417, 0.9997, 0.2063], ["Al", 0.725, 0.0982, 0.5649], ["O", 0.3526, 0.9747, 0.8925], ["O", 0.1632, 0.682, 0.3084], ["O", 0.7921, 0.7938, 0.3597], ["O", 0.6894, 0.0523, 0.7131], ["O", 0.2487, 0.4917, 0.8082], ["Al", 0.6749, 0.2778, 0.4109], ["Al", 0.2649, 0.7851, 0.3585], ["Ca", 0.7889, 0.6158, 0.4619], ["Al", 0.3563, 0.3343, 0.4929], ["Al", 0.1056, 0.3959, 0.0797], ["O", 0.5871, 0.2846, 0.2883], ["Al", 0.5334, 0.0134, 0.3959], ["O", 0.9009, 0.9577, 0.75], ["Al", 0.7516, 0.9059, 0.6964], ["Al", 0.6156, 0.5849, 0.1871], ["O", 0.4596, 0.7607, 0.9194], ["O", 0.0008, 0.5574, 0.8854], ["Al", 0.9228, 0.6552, 0.9643], ["O", 0.4311, 0.9043, 0.1234], ["Al", 0.1849, 0.3041, 0.3243], ["O", 0.148, 0.8664, 0.0525], ["O", 0.5281, 0.5378, 0.3016], ["O", 0.3871, 0.4904, 0.4895], ["Al", 0.8923, 0.5287, 0.2016], ["O", 0.5872, 0.6664, 0.5038], ["Al", 0.1489, 0.5623, 0.8983], ["O", 0.6028, 0.339, 0.7232], ["Al", 0.039, 0.0314, 0.726], ["O", 0.6026, 0.614, 0.8076], ["Al", 0.3366, 0.1047, 0.82], ["Al", 0.3242, 0.3628, 0.8229], ["O", 0.9339, 0.569, 0.3387], ["O", 0.4295, 0.0836, 0.3012], ["O", 0.452, 0.3971, 0.8934], ["O", 0.9384, 0.6472, 0.1113], ["Al", 0.1351, 0.8256, 0.9123], ["Al", 0.0855, 0.7454, 0.5322], ["O", 0.2362, 0.7783, 0.5087], ["O", 0.0673, 0.7636, 0.676], ["O", 0.4767, 0.9154, 0.5025], ["O", 0.6279, 0.7393, 0.1857], ["O", 0.6408, 0.1106, 0.4411], ["Al", 0.602, 0.0832, 0.8368], ["Ca", 0.3752, 0.5843, 0.9594], ["O", 0.2154, 0.262, 0.4971], ["O", 0.0006, 0.8365, 0.4461], ["O", 0.6137, 0.8268, 0.6905], ["Ca", 0.706, 0.3115, 0.1389], ["Ca", 0.0876, 0.0315, 0.3856], ["O", 0.201, 0.3023, 0.1517], ["Al", 0.0796, 0.5642, 0.3786], ["Al", 0.4594, 0.9023, 0.9674], ["Al", 0.0357, 0.212, 0.8865], ["O", 0.8891, 0.2225, 0.8589], ["O", 0.0862, 0.5939, 0.5237], ["O", 0.1266, 0.9329, 0.8004], ["O", 0.7853, 0.6195, 0.9106], ["Ca", 0.8208, 0.0796, 0.9703], ["O", 0.1585, 0.4502, 0.3336], ["O", 0.2452, 0.925, 0.3022], ["Al", 0.8909, 0.0387, 0.2138], ["Al", 0.4511, 0.2367, 0.2598], ["O", 0.7452, 0.5125, 0.1754], ["Al", 0.7184, 0.8503, 0.2412], ["Al", 0.484, 0.2604, 0.6651], ["O", 0.5445, 0.5676, 0.0574], ["O", 0.7483, 0.252, 0.5592], ["O", 0.3944, 0.7323, 0.3029], ["Ca", 0.2741, 0.8923, 0.6646], ["O", 0.7833, 0.9532, 0.5519], ["O", 0.3492, 0.3292, 0.6774], ["O", 0.2106, 0.7021, 0.881], ["O", 0.5906, 0.9164, 0.2943], ["O", 0.0931, 0.0451, 0.5802], ["O", 0.3444, 0.3184, 0.3317], ["O", 0.0558, 0.221, 0.3223], ["O", 0.2861, 0.2258, 0.9045], ["Al", 0.5189, 0.7412, 0.7844], ["Al", 0.7508, 0.628, 0.7567], ["Al", 0.9591, 0.8143, 0.76], ["Al", 0.5245, 0.788, 0.5664], ["O", 0.8663, 0.1774, 0.1531], ["O", 0.0706, 0.3424, 0.9459], ["O", 0.4888, 0.2628, 0.5166], ["O", 0.0408, 0.0856, 0.9731], ["O", 0.8214, 0.7584, 0.7115], ["O", 0.9707, 0.4019, 0.1639], ["O", 0.8053, 0.3123, 0.3283], ["Al", 0.2968, 0.2231, 0.0628], ["Al", 0.93, 0.2719, 0.2578], ["O", 0.8022, 0.939, 0.1465], ["O", 0.1929, 0.5195, 0.0415], ["Al", 0.7077, 0.3862, 0.6187], ["Al", 0.6463, 0.5532, 0.9481], ["Al", 0.1823, 0.1664, 0.6161], ["Al", 0.8645, 0.9003, 0.4363], ["Ca", 0.8806, 0.4067, 0.8598], ["Ca", 0.2711, 0.5901, 0.6241], ["O", 0.4164, 0.7309, 0.673], ["O", 0.4338, 0.2424, 0.1117]]}, "run_times": ["r²SCAN and HSE06 on the channel's crystal in our DFT code (8 atoms): 8 s on 16 vCPUs (Intel Xeon).", "melt and quench of the insulator on the channel with PET-MAD, 10 runs (288 atoms): 1,172 to 2,865 s each on 16 vCPUs (AMD EPYC).", "r²SCAN relaxation of the stack in our DFT code, 10 runs (384 atoms): 182 to 597 s each on 16 vCPUs (Intel Xeon).", "melt, quench and vibrations of the glass with PET-MAD, on its energy's gradient, 6 runs (120 atoms): 3,834 to 4,713 s each on 4 vCPUs (AMD EPYC, Intel Xeon).", "r²SCAN relaxation of the glass in our DFT code, 6 runs (120 atoms): 92 to 249 s each on 16 vCPUs (AMD EPYC, Intel Xeon).", "levels of the glass in our DFT code, once with HSE06 and twice with dielectric-dependent PBE0, 6 runs (120 atoms): 157 to 395 s each on 16 vCPUs (AMD EPYC, Intel Xeon)."]}